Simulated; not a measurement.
{"formula": "MnGaNbO6", "space_group": "P4_2nm", "property": "magnetic ordering temperature, exchange couplings and magnons", "method": {"name": "r²SCAN+U (U = 1.7 eV on Mn) fit to collinear orders' energies, with a classical Monte Carlo", "program": "The DFT code and UppASD 6.0.2", "known_error": "On oxides and fluorides with a U it was mostly too low, and came within a quarter of the measured ordering temperature for 7 of 9 in our first test but only 1 of 11 in a second, where it gave 0.1 to 2 times the measured one, and it was far too high for a ferromagnetic iodide."}, "notes": ["The couplings are from the energies of collinear orders, with the relaxed crystal held. 14 runs were made, in cells of up to 36 atoms. The k-meshes have 24 to 75 points.", "The magnons are from linear spin-wave theory without anisotropy.", "The Curie–Weiss temperature is much rougher than an ordering temperature, and can have the wrong sign where couplings compete.", "A coupling's neighbours are the number of such pairs that an atom of its first site has, on average.", "With the same couplings, quantum spins S would have mean-field and Curie–Weiss temperatures (S + 1)/S times as large as these classical ones.", "With a U the couplings and magnons may still be too strong. Classical spins order too low, which can hide that in the temperature.", "The remaining notes are on the crystal's structure and ground state.", "In our tests on oxides, the gap in r²SCAN with a U missed measured ones by 0.5 eV on average, and was about as often too wide as too narrow.", "r²SCAN+U can choose the wrong magnetic order, or give one to a crystal that really has none."], "structure": {"cell": {"a": 4.569, "c": 8.895}, "sites": [["Mn", "2a", 0, 0, 0], ["Ga", "2a", 0, 0, 0.3318], ["Nb", "2a", 0, 0, 0.665], ["O", "4c", 0.1907, 0.1907, 0.1615], ["O", "4c", 0.1932, 0.1932, 0.8375], ["O", "4c", 0.2046, 0.2046, 0.5011]], "relaxed_in": "r²SCAN+U (U = 1.7 eV on Mn)", "starting_structure": "a calculated one from the Alexandria database"}, "values": {"neel_temperature_K": 17, "mean_field_temperature_K": 23, "curie_weiss_temperature_K": 5.4, "model_keeps_the_order": true, "magnon_bandwidth_meV": 5.8, "fastest_magnon_speed_km_per_s": 1.1, "mean_spins_with_what_they_induce_μB": {"Mn": 3.0}, "chief_couplings": [{"pair": "Mn–Mn", "distance_Å": 4.57, "neighbours": 4, "spins": "opposed", "J_meV": -0.85}, {"pair": "Mn–Mn", "distance_Å": 5.5, "neighbours": 4, "spins": "parallel", "J_meV": 0.94}, {"pair": "Mn–Mn", "distance_Å": 5.5, "neighbours": 4, "spins": "opposed", "J_meV": 0.28}, {"pair": "Mn–Mn", "distance_Å": 6.46, "neighbours": 2, "spins": "parallel", "J_meV": -0.04}]}, "ground_state": {"method": "r²SCAN+U", "program": "dft", "energy_above_hull_meV_per_atom": 33, "magnetic_order": "antiferromagnetic"}, "notes_on_the_results": {"notes": ["They are fitted to E = −Σ J e·e over pairs of unit vectors, so a positive J favours parallel spins. There are 5 couplings, out to 8.9 Å, which take in those of longer bonds. Of the couplings, 1 is too small to tell from none, and taken as none. The fit has no separate term for 3 bonds within that reach, the shortest at 6.46 Å, so their couplings are either missing or taken in by others. The fit misses the energies by 0.01 meV per spin, where those energies span 7.2 meV per spin.", "All of one atom's couplings add up to: Mn +5.95 meV. In such a sum each counts as positive where it favours this order. In the model, parallel spins lie 2.3 meV per spin above this order, with the structure held.", "In the model this order is stable against every small turn, so no spiral, canting or other order lies lower."]}, "run_times": {"this_property": ["r²SCAN+U single point, 9 runs (spin-polarised): from 14 s (18 atoms, 75 k-points) to 41 s (36 atoms, 32 k-points) on 4 vCPUs (AMD EPYC), summing to 4.5 min.", "r²SCAN+U single point, 5 runs (36 atoms, spin-polarised): from 16 s (24 k-points) to 20 s (36 k-points) on 16 vCPUs (AMD EPYC), summing to 91 s.", "UppASD, classical Heisenberg Monte Carlo temperature scan with the model's ground state and spin waves (4 spins and 28 couplings per cell, supercells of some thousands of spins): 23 s on 16 vCPUs (AMD EPYC).", "Together these used 48 vCPU-minutes."]}}